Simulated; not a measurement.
{"formula": "Ta2RuB2", "space_group": "P4/mbm", "property": "plasma frequency and Fermi velocity", "method": {"name": "r²SCAN", "program": "The DFT code and BoltzTraP2 26.3.1", "known_error": "In our tests on 28 metals, its plasma frequencies missed the measured ones by 13% in the median and were mostly too high, most of all in the magnets Fe and FeSn, at 1.7 and 2.6 times the measured."}, "notes": ["BoltzTraP2 interpolated the bands from 175 irreducible k-points. The sums over the Fermi surface are at 300 K, without spin–orbit coupling. The plasma frequency is Drude's, unscreened. All electrons are taken to have one mean free path λ, which isn't calculated. Correlations that make electrons heavier are left out."], "caution": "The crystal's structure or ground state is in some doubt; see the notes after the results.", "structure": {"cell": {"a": 5.833, "c": 3.459}, "sites": [["Ta", "4g", 0.1763, 0.6763, 0], ["Ru", "2b", 0, 0, 0.5], ["B", "4h", 0.3852, 0.8852, 0.5]], "relaxed_in": "r²SCAN", "starting_structure": "a calculated one from the Open Quantum Materials Database"}, "values": {"plasma_frequency_eV": 4.19, "rms_fermi_velocity_1e5_m_per_s": 4.78, "resistivity_times_mean_free_path_1e-16_ohm_m2": 14.2, "lowest_plasma_frequency_eV": 3.9, "highest_plasma_frequency_eV": 4.72, "resistivity_times_mean_free_path_along_best_axis_1e-16_ohm_m2": 10.5, "resistivity_times_mean_free_path_along_worst_axis_1e-16_ohm_m2": 17.2}, "ground_state": {"method": "r²SCAN", "program": "dft", "energy_above_hull_meV_per_atom": 38, "magnetic_order": "none"}, "notes_on_the_results": {"notes": ["The plasma frequency is 3.90 eV in the ab plane and 4.72 along c, with a root mean square of 4.19. On their own k-mesh, these sums have 0.35 states per eV and atom at the Fermi level.", "The resistivity times λ is 17.2 × 10⁻¹⁶ Ω m² in the ab plane and 10.5 along c, with a harmonic mean of 14.2.", "The remaining notes are on the crystal's structure and ground state.", "Another structure of this formula, one built by analogy with a form of Ta₂OsB₂, in space group P4/mnc, lies 8 meV per atom below the crystal."]}, "run_times": {"this_property": ["r²SCAN single point with band energies (10 atoms, 384 k-points, bands at 75 k-points): 19 s on 4 vCPUs (Intel Xeon).", "r²SCAN single point with band energies, 2 runs (10 atoms, 384 k-points): 7 s (bands at 175 k-points) and 9 s (bands at 320 k-points) on 16 vCPUs (Intel Xeon).", "BoltzTraP2, band interpolation and Boltzmann transport, 2 runs (10 atoms, 6 bands): 5 s (75 irreducible k-points) and 5 s (175 irreducible k-points) on 4 vCPUs (AMD EPYC).", "Together these used 6.2 vCPU-minutes."]}}